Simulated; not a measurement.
{"film": "amorphous In–Ga–Zn oxide (In:Ga:Zn = 2:1:1)", "defect": "one Cl in place of an O", "method": "Plane-wave PAW DFT in our DFT code, at the one k-point (¼, ¼, ¼) and at the film's own fixed lattice. r²SCAN found the structures, with the middle of a smooth cutoff at 330 eV in the searches and then at 540 eV. HSE06, DD-PBE0 and HISS are single points at those structures, at 510 eV. DD-PBE0 has 1/ε∞ = 0.267 of exact exchange, by the film's calculated ε∞, and HISS is a double range-separated hybrid. An even number of electrons was relaxed without spin, and then tested for a lower magnetic state in r²SCAN, but not in the hybrids. \"HSE06, relaxed\" is no single point, but has each structure converged again in HSE06. At each charge DFT relaxed starting structures about the site. Where a first round of those gave a form of the wanted sort, with an even number of electrons, a learned potential proposed more. The lowest form of that sort was taken, which needn't be the lowest in the cell. Where hops were searched, it then settled, step by step, into any lower minimum that it reaches with its charge kept, either over less than 0.2 eV or, if that minimum is no hop away, by a way no higher than its lowest hop. The film wasn't annealed about it. At +1 it's the ion Cl⁻ at the chosen O's site, or within 2.5 Å of it. At −1, r²SCAN searched for a form that traps two further electrons on metals, of which one lies within 4.2 Å of that site or of the ion. Where there is none, or the level (+1/−1) lies over the conduction edge, it's a shallow donor as far as this search shows, and any such trap is at most metastable. Its starts had the ion at or beside its site, so that form and level are for an ion that has had no time to diffuse away. Parting into a neutral vacancy and a distant ion is often lower, and is estimated apart, where both were calculated. That adds the vacancy's formation energy to that of the added ion that is its cell's lowest in r²SCAN, with no interaction or barrier. Charge 0 wasn't searched, since all three traps of one electron that we tested gave it to the band in a larger cell. A formation energy has the Fermi level at the same method's conduction edge, counts Cl from ½Cl₂ and O from ½O₂ at rest, and has Kumagai and Oba's correction for a charge's images. A level (q/q′) is the Fermi level at which those charges' lowest forms tie. Unless they say otherwise, levels are counted from the same method's conduction edge in the perfect cell, with its atoms at rest, so a positive one is in the band. The valence edge is that cell's highest filled level, and a level under it means that the holes would rather be in the band. Two charges' forms may lie at different places, and what is calculated from both then includes the energy of that move. A site that has no such form, as one that traps nothing, has no value. Two sites that lead to one form count once. Each quantity is over the sites that have it in all the methods shown, if there are at least four, and a method that lacks over a fifth of its sites isn't shown. Any groups are by the metals about the defect's anion, or for a level or a filling about the O that was taken out.", "film's_making": "The film is modelled by 8 cubic, periodic and stoichiometric cells of 171 atoms, with no surface and no hydrogen of their own. A learned potential cooled each from a melt, at 10 K/ps from 1,900 to 700 K, at no pressure. r²SCAN relaxed the cells to zero pressure, though a cube keeps a shear stress of about 1 GPa, and aged them: it put a vacancy (neutral, and +2) or a proton at each O, or a hydride beside each metal atom, relaxed, undid that and relaxed again, and kept any form that was over 0.04 eV lower with no O–O or metal–metal bond. A wider search can still find lower ones. A sputtered or ALD film isn't made so, and its structure may differ.", "known_errors": {"levels": "At 30 sites of ten such defects in three compositions, r²SCAN's search was repeated with up to twice the starts and other random shakes. Of their 55 forms, 51 kept their energy within 0.05 eV. The other four differed by 0.3 to 0.5 eV (20 to 35% of r²SCAN's mean gap), two each way, so a search can miss a lower form. The two that fell were among the five traps beside F or Cl, so the level (+1/−1) may well be too high, there by 0.15 eV. In cells four times as large, relaxed again in r²SCAN at the lower cutoff and with no new search, 55 formation energies moved by 0.13 eV, and 39 levels by 0.12 (root mean squares; both about 9% of that gap). Those of charged added O, of two holes and of two trapped electrons moved by up to 0.5. At the same structures, 16 r²SCAN levels differed in VASP by 0.04 eV, and 47 formation energies by 0.08 (root mean squares; 3 and 6% of that gap). At 15 sites this defect's formation energy at +1 was higher there, by 0.13 eV (9%) on average, for a reason that we haven't traced. From each method's conduction edge, 27 two-electron levels of added O, and of N, F or Cl in an O's place, lay on average 0.60 eV higher in r²SCAN than in the RPA with G₀W₀'s edge, and 0.42 higher in HSE06 (20 and 14% of G₀W₀'s gap). DD-PBE0's and HISS's differed from the RPA's by 2 and 4% of it (root mean squares)."}, "lab_check": {"levels": "No energy or level of this defect in an amorphous film was compared with a measurement, so those and their trends with composition are unchecked. In crystals, the enthalpies of making ZnCl₂, GaCl₃ and InCl₃ from their metals' oxides and Cl₂, with O₂ given off, were compared with measured ones, at 298 K and with r²SCAN's harmonic modes. HSE06's were 0.06 eV off for each Cl (a root mean square; 25% of these small enthalpies), within our bar of 0.2 eV, r²SCAN's 28%, DD-PBE0's 24% and HISS's 9%. HSE06's changes between metals were off by 12% of the measured changes, within our bar of 50%. None has dispersion, which would lower these open crystals, so errors may cancel there. HSE06's gap of amorphous InGaZnO₄ is 21% under measured ones, and DD-PBE0's and HISS's are 8 to 9% over."}, "density_g/cm³": 6.1, "sites": "8 in 8 cells, each an O that was chosen at random, apart from its cell's others", "of_which_had_their_hops_searched,_and_so_could_settle_lower": 7, "mean_gap_eV": {"r²SCAN": 1.25, "HSE06": 2.33, "DD-PBE0": 3.19, "HISS": 3.26, "HSE06, relaxed": 2.4}, "sites_with_a_form_from_r²SCAN's_search,_by_charge": {"+1": 8, "−1": 8}, "sites_with_both_even_charges,_by_the_stablest_at_the_conduction_edge": {"r²SCAN": {"+1": 8}, "HSE06": {"+1": 8}, "HSE06, relaxed": {"+1": 6}}, "the level (+1/−1) from the conduction edge, in eV": {"sites": 8, "mean": {"r²SCAN": 0.82, "HSE06": 0.65, "DD-PBE0": 0.29, "HISS": 0.38}, "most": {"r²SCAN": 1.47, "HSE06": 1.33, "DD-PBE0": 0.99, "HISS": 1.13}, "note": "At 6 of the 8 the trap is shallow in r²SCAN, and a larger cell may not hold it."}, "the formation energy at charge +1, in eV": {"sites": 7, "mean": {"r²SCAN": 1.71, "HSE06": 1.96, "DD-PBE0": 2.31, "HISS": 2.36, "HSE06, relaxed": 2.0}, "least": {"r²SCAN": 0.84, "HSE06": 1.06, "DD-PBE0": 1.4, "HISS": 1.34, "HSE06, relaxed": 1.14}, "most": {"r²SCAN": 2.54, "HSE06": 2.74, "DD-PBE0": 3.1, "HISS": 3.21, "HSE06, relaxed": 2.75}}, "the formation energy at charge −1, in eV": {"sites": 7, "mean": {"HSE06": 2.95, "DD-PBE0": 2.58, "HISS": 2.81, "HSE06, relaxed": 2.89}, "standard_deviation": {"r²SCAN": 0.57, "HSE06": 0.6, "DD-PBE0": 0.61, "HSE06, relaxed": 0.6}, "least": {"r²SCAN": 2.26, "HSE06": 2.17, "DD-PBE0": 1.81, "HISS": 2.02, "HSE06, relaxed": 2.13}, "most": {"r²SCAN": 3.83, "HSE06": 3.81, "DD-PBE0": 3.46, "HISS": 3.81, "HSE06, relaxed": 3.75}, "note": "At 5 of the 7 the trap is shallow in r²SCAN, and a larger cell may not hold it."}, "the Fermi level at which the ion at charge +1 would take two electrons and part into a neutral vacancy and a distant ion, from the conduction edge, in eV": {"sites": 6, "mean": {"r²SCAN": 0.51, "DD-PBE0": 0.01, "HISS": 0.11, "HSE06, relaxed": 0.33}, "least": {"r²SCAN": 0.2, "HSE06": 0.1, "DD-PBE0": -0.25, "HISS": -0.17, "HSE06, relaxed": 0.07}, "note": "Those that have it needn't be typical."}, "the energy of filling the same site's vacancy from ½Cl₂, from charge 0 to +1, with electrons at the conduction edge, in eV": {"sites": 6, "mean": {"r²SCAN": -2.07, "HSE06": -1.63, "DD-PBE0": -1.32, "HISS": -1.66, "HSE06, relaxed": -1.6}, "least": {"HSE06": -2.31, "DD-PBE0": -2.0, "HISS": -2.34, "HSE06, relaxed": -2.26}, "most": {"r²SCAN": -1.13, "HSE06": -0.77, "DD-PBE0": -0.47, "HISS": -0.84, "HSE06, relaxed": -0.74}, "note": "Those that have it needn't be typical."}, "the energy of filling the same site's vacancy from ½Cl₂, from charge +2 to +1, with electrons at the conduction edge, in eV": {"sites": 6, "mean": {"r²SCAN": -1.75, "HSE06": -1.75, "DD-PBE0": -2.18, "HISS": -2.52, "HSE06, relaxed": -1.78}, "most": {"r²SCAN": -0.83, "HSE06": -0.83, "DD-PBE0": -1.26, "HISS": -1.54, "HSE06, relaxed": -0.85}, "note": "Those that have it needn't be typical."}}